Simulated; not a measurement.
{"formula": "Mg2SnSe4", "space_group": "Pnma", "property": "relaxed structure and formation energy", "method": {"name": "r²SCAN+rVV10", "program": "dft", "known_error": "On compounds with a large volume per atom in our tests, it missed measured formation enthalpies by 0.06 eV per atom and volumes by 1.7% on average. Its competing phases and elements may have used any of our builds. Put on one zero, their energies agreed within 0.13 meV per atom in nine of ten, but about one magnetic run in fifty ended in another state."}, "notes": ["A learned potential took the relaxation's first steps, and DFT finished it. No distortion of lower symmetry was looked for, except any that an order of spins or orbitals brings, so the crystal may be unstable against one.", "The values with spin–orbit coupling rest on a further run, with no atom moved. All the others leave it out.", "The hull is built from a list of measured and predicted phases of these elements, in the same method. Most of those were relaxed by a learned potential and then loosely by DFT, which in a few left the potential's cell as it was.", "A label such as Mg1 counts that element's sites, in the structure's order.", "The formation energy is relative to hcp Mg, grey Sn and trigonal Se.", "The gap in r²SCAN+rVV10 is typically 20 to 30% too narrow, by our tests.", "With spin–orbit coupling a gap in r²SCAN+rVV10 is usually too narrow, so it needn't be nearer the real one than the gap without."], "caution": "Some of these results are doubtful; see the notes after them.", "structure": {"cell": {"a": 13.61, "b": 7.88, "c": 6.517}, "sites": [["Mg", "4a", 0, 0, 0], ["Mg", "4c", 0.2314, 0.25, 0.5006], ["Sn", "4c", 0.4116, 0.25, 0.92], ["Se", "4c", 0.0782, 0.25, 0.7562], ["Se", "4c", 0.4076, 0.25, 0.3032], ["Se", "8d", 0.1694, 0.5018, 0.239]], "relaxed_in": "r²SCAN+rVV10", "before_relaxation": {"source": "a calculated one from the Materials Project", "space_group": "Pnma", "cell": {"a": 13.678, "b": 7.938, "c": 6.534}, "sites": [["Mg", "4a", 0, 0, 0], ["Mg", "4c", 0.2305, 0.25, 0.4991], ["Sn", "4c", 0.4113, 0.25, 0.9193], ["Se", "4c", 0.0775, 0.25, 0.7559], ["Se", "4c", 0.4075, 0.25, 0.3021], ["Se", "8d", 0.1693, 0.5032, 0.2383]]}}, "values": {"formation_energy_eV_per_atom": -1.021, "energy_above_hull_meV_per_atom": 11, "cohesive_energy_eV_per_atom": 3.58, "band_gap_eV": 1.86, "gap_is_direct": false, "least_direct_gap_eV": 1.94, "density_g_per_cm3": 4.59, "volume_Å3_per_atom": 24.96, "magnetic_order": "none", "formation_energy_with_spin_orbit_eV_per_atom": -1.019, "band_gap_with_spin_orbit_eV": 1.74, "least_direct_gap_with_spin_orbit_eV": 1.82, "dimensions_of_bonding": 3, "is_polar": false, "nearest_neighbours_Å": {"Sn–Se": 2.5, "Mg–Se": 2.67}, "neighbours": {"Mg1": "6 Se (2 at 2.67, 2 at 2.75 and 2 at 2.78 Å) [MgSe₆ octahedron, angles 83 to 97°]", "Mg2": "6 Se at 2.67 to 2.84 Å [MgSe₆ octahedron, angles 81 to 99°]", "Sn": "4 Se (1 at 2.50 and 3 at 2.54 Å) [SnSe₄ tetrahedron, angles 100 to 118°]", "Se1": "1 Sn at 2.54 Å and 3 Mg (1 at 2.67 and 2 at 2.75 Å)", "Se2": "1 Sn at 2.50 Å and 3 Mg (2 at 2.67 and 1 at 2.72 Å)", "Se3": "1 Sn at 2.54 Å and 3 Mg (1 at 2.75, 1 at 2.78 and 1 at 2.84 Å)"}, "shortest_distances_of_other_pairs_Å": {"Mg–Sn": 3.58, "Mg–Mg": 3.94}, "lowest_mixture_of_other_formulas": [{"formula": "MgSe", "space_group": "Fm-3m", "share_of_atoms": 0.571, "formation_energy_eV_per_atom": -1.473, "structure_is_from": "the Materials Project"}, {"formula": "SnSe2", "space_group": "P-3m1", "share_of_atoms": 0.429, "formation_energy_eV_per_atom": -0.443, "structure_is_from": "the Materials Project"}], "energy_above_that_mixture_meV_per_atom": 11}, "notes_on_the_results": {"notes": ["Through its 6 Se, Mg1 shares edges with 4 Mg and 2 Sn, and corners with 4 Mg (Mg–Se–Mg 127 to 132°) and 2 Sn. Through its 6 Se, Mg2 shares edges with 2 Mg and 1 Sn, and corners with 8 Mg (Mg–Se–Mg 127 to 134°) and 4 Sn. Through its 4 Se, Sn shares edges with 3 Mg, and corners with 6 Mg.", "Learned potentials relaxed some other structures of this formula and put them higher, and DFT didn't calculate them. The nearest is in space group P2_1/c, and is estimated to lie about 140 meV per atom higher.", "The relaxed crystal is itself among the listed phases, one from the Materials Project, and the Materials Project or the COD lists a sample in its space group.", "No moments survive from a start with parallel spins.", "The band gap is indirect, from Γ to a point near k = (0, 0, 0.33). The least direct gap lies at Γ. Here k is in the reciprocal axes of the conventional cell.", "Its band edges weren't searched for again with spin–orbit coupling, so its gap with that may be too wide."]}, "run_times": {"relaxation_and_ground_state": ["The learned potential PET-MAD, first guess at the structure, which DFT may not use (28 atoms): 17 s on 4 vCPUs (AMD EPYC).", "r²SCAN+rVV10 single point, 3 runs (28 atoms): from 34 s (12 k-points) to 99 s (18 k-points, spin-polarised) on 4 vCPUs, summing to 2.8 min.", "r²SCAN+rVV10 relaxation (28 atoms, 18 k-points, 5 steps): 59 s on 4 vCPUs (Intel Xeon 6975P-C).", "r²SCAN+rVV10 single point with band energies (28 atoms, 18 k-points, bands at 36 k-points): 3 s on one H100 GPU.", "r²SCAN+rVV10 single point with band energies, 2 runs (28 atoms, 18 k-points): 21 s (bands at 7 k-points) and 80 s (bands at 12 k-points) on 4 vCPUs (Intel Xeon).", "r²SCAN+rVV10+SOC single point with band energies (28 atoms, 12 k-points, bands at 13 k-points): 4 s on one H100 GPU.", "Together these used 23 vCPU-minutes and 7 s of an H100."]}}